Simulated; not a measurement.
{"formula": "Tl3La2PmS6", "space_group": "C2/m", "property": "effective masses", "method": {"name": "r²SCAN+rVV10 without spin–orbit coupling or phonons, as the bare bands' conductivity masses, averaged over each edge's carriers at 300 K", "program": "Our DFT code and BoltzTraP2 26.3.1", "known_error": "We have no test with 4f electrons in the core, and in our tests against HSE06 with spin–orbit coupling, r²SCAN's mean masses were 8% off for the electrons of 12 semiconductors and 13% off for the holes of nine, which were mostly too light."}, "notes": ["A carrier's mass is the harmonic mean over directions.", "The distance to the next band is the least at one k-point, among the states within 0.1 eV of the edge.", "Spin–orbit coupling on its heavy atoms can change the masses markedly.", "Real 4f levels, which are left out, can lie within the gap, and then take the place of a band edge.", "Coordinates of k are in the reciprocal axes of the conventional cell.", "The remaining notes are on the crystal's structure and ground state.", "Pm is calculated as trivalent, with its 4f electrons held in the core, so their moment and levels are left out. Its PAW file is pslibrary's, regenerated with an added f projector that was set by agreement with VASP.", "The gap in r²SCAN+rVV10 is usually too narrow, but the 4f levels that are left out, above all Pr's and Tb's, can really lie inside a wide gap, and make the real one narrower still.", "The ground state's values with spin–orbit coupling are our DFT code's without it, plus the changes that VASP finds in r²SCAN, since our DFT code can't add it with our PAW files that hold 4f electrons in the core."], "structure": {"cell": {"a": 7.286, "b": 12.618, "c": 7.774, "beta": 108.19}, "sites": [["Tl", "2a", 0, 0, 0], ["Tl", "4g", 0, 0.3333, 0], ["La", "4h", 0, 0.1667, 0.5], ["Pm", "2d", 0, 0.5, 0.5], ["S", "4i", 0.2424, 0, 0.7087], ["S", "8j", 0.2327, 0.3365, 0.707]], "relaxed_in": "r²SCAN+rVV10", "starting_structure": "a calculated one from the Alexandria database"}, "values": {"electron_mass_mₑ": 1.5, "electron_masses_by_direction_mₑ": {"at 2° from a": 1.0, "along b": 1.3, "at 2° from the normal to the ab plane": 3.2}, "electron_density_of_states_mass_mₑ": 4.2, "effective_density_of_conduction_states_at_300_K_per_cm3": 2.2e+20, "conduction_bottom_at": "zone-boundary point k = (0.5, 0.5, −0.5)", "distance_to_the_next_conduction_band_eV": 0.08, "hole_mass_mₑ": 0.42, "hole_masses_by_direction_mₑ": {"normal to the ab plane": 0.27, "along b": 0.58, "along a": 0.58}, "hole_density_of_states_mass_mₑ": 0.43, "effective_density_of_valence_states_at_300_K_per_cm3": 7.1e+18, "valence_top_at": "zone-boundary point k = (0, 0, 0.5)", "distance_to_the_next_valence_band_eV": 1.04}, "ground_state": {"method": "r²SCAN+rVV10", "program": "our DFT code", "energy_above_hull_meV_per_atom": 7, "magnetic_order_without_4f_moments": "none"}, "run_times": {"this_property": ["Our DFT code, r²SCAN+rVV10 single point with band energies, 6 runs (12 atoms, 30 k-points): from 12 s to 34 s (both of those: bands at 320 k-points) on 16 vCPUs, summing to 2.2 min.", "BoltzTraP2, band interpolation and Boltzmann transport (12 atoms, 6 bands, 680 irreducible k-points): 49 s on 4 vCPUs (AMD EPYC).", "Together these used 38 vCPU-minutes."]}}